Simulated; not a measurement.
{"film": "amorphous Ga–Zn oxide (Ga:Zn = 5:1)", "defect": "one N in place of an O", "series": "N atoms in place of O in amorphous Ga–Zn oxide (Ga:Zn = 5:1), from site to site", "method": "Plane-wave PAW DFT in our DFT code, at the one k-point (¼, ¼, ¼) and at the film's own fixed lattice. r²SCAN found the structures, with the middle of a smooth cutoff at 330 eV in the searches and then at 540 eV. HSE06, DD-PBE0 and HISS are single points at those structures, at 510 eV. DD-PBE0 has 1/ε∞ = 0.309 of exact exchange, by the film's calculated ε∞, and HISS is a double range-separated hybrid. An even number of electrons was relaxed without spin, and then tested for a lower magnetic state in r²SCAN, but not in the hybrids. \"HSE06, relaxed\" is no single point, but has each structure converged again in HSE06. At each charge DFT relaxed starting structures about the site. Where a first round of those gave a form of the wanted sort, with an even number of electrons, a learned potential proposed more. The lowest form of that sort was taken, which needn't be the lowest in the cell. Where hops were searched, it then settled, step by step, into any lower minimum that it reaches with its charge kept, either over less than 0.2 eV or, if that minimum is no hop away, by a way no higher than its lowest hop. The film wasn't annealed about it. At −1 it's the ion N³⁻ at the chosen O's site, or within 2.5 Å of it. At 0 that N has one hole, and at +1 it's bonded to a neighbouring O, wherever the two then lie. A lone N with two holes, or one that is bonded to several O, wasn't searched. A single hole counts as trapped if two atoms have at least 0.45 of its spin in r²SCAN, by Hirshfeld's moments. r²SCAN tends to spread a hole, and to distort the film too little about it. It may find none where a hybrid would, and the hybrids' single points may bind one too weakly. That, or a missed form, would make the correlation energy U too low. A formation energy has the Fermi level at the same method's conduction edge, counts N from ½N₂ and O from ½O₂ at rest, and has Kumagai and Oba's correction for a charge's images. A level (q/q′) is the Fermi level at which those charges' lowest forms tie. Unless they say otherwise, levels are counted from the same method's conduction edge in the perfect cell, with its atoms at rest, so a positive one is in the band. The valence edge is that cell's highest filled level, and a level under it means that the holes would rather be in the band. Two charges' forms may lie at different places, and what is calculated from both then includes the energy of that move. The edges are from a 2×2×2 mesh through Γ. Electrons that spread over more than a quarter of the atoms are the band's, and give no value. Atoms' charges and spins, lengths and harmonic wavenumbers are r²SCAN's, the last with all but the defect's own atoms held. A free energy adds the ideal gases, those atoms' modes and an O₂'s spin states, less the chosen O's three modes for each O of the film that those atoms include or replace, and no other change in the film's vibrations or edges. To see whether the glass itself had relaxed, each of r²SCAN's forms was undone and relaxed, which can miss a gain. A form one hop away wasn't, and may include one. It's the end of a hop that was recorded, and others may end lower. In, Ga and Zn count as bonded to O, F or N within 2.65, 2.35 and 2.5 Å, and to Cl within 0.35 more. Two anions are bonded within 2.1 Å, or 2.3 with Cl. A metal's count of O leaves out an added O₂. Its bond to O is broken or made if it passes that length by 0.15 Å on both sides. Coordinates are in Å from the middle of the defect's anions, or from the O that has most of a lone hole, as are a form's distances to the chosen site and to other forms. The film's change leaves out any atom that is added or taken out, with its bonds.", "film's_making": "The film is modelled by 8 cubic, periodic and stoichiometric cells of 174 atoms, with no surface and no hydrogen of their own. A learned potential cooled each from a melt, at 10 K/ps from 1,900 to 700 K, at no pressure. r²SCAN relaxed the cells to zero pressure, though a cube keeps a shear stress of about 1 GPa, and aged them: it put a vacancy (neutral, and +2) or a proton at each O, or a hydride beside each metal atom, relaxed, undid that and relaxed again, and kept any form that was over 0.04 eV lower with no O–O or metal–metal bond. A wider search can still find lower ones. A sputtered or ALD film isn't made so, and its structure may differ.", "known_errors": "At 30 sites of ten such defects in three compositions, r²SCAN's search was repeated with up to twice the starts and other random shakes. Of their 55 forms, 51 kept their energy within 0.05 eV. The other four differed by 0.3 to 0.5 eV (20 to 35% of r²SCAN's mean gap), two each way, so a search can miss a lower form. In cells four times as large, relaxed again in r²SCAN at the lower cutoff and with no new search, 55 formation energies moved by 0.13 eV, and 39 levels by 0.12 (root mean squares; both about 9% of that gap). Those of charged added O, of two holes and of two trapped electrons moved by up to 0.5. At the same structures, 16 r²SCAN levels differed in VASP by 0.04 eV, and 47 formation energies by 0.08 (root mean squares; 3 and 6% of that gap). From each method's conduction edge, 27 two-electron levels of added O, and of N, F or Cl in an O's place, lay on average 0.60 eV higher in r²SCAN than in the RPA with G₀W₀'s edge, and 0.42 higher in HSE06 (20 and 14% of G₀W₀'s gap). DD-PBE0's and HISS's differed from the RPA's by 2 and 4% of it (root mean squares).", "lab_check": "No energy or level of this defect in an amorphous film was compared with a measurement, so those and their trends with composition are unchecked. In crystals, the enthalpies of making Zn₃N₂, GaN and InN from their metals' oxides and N₂, with O₂ given off, were compared with measured ones, at 298 K and with r²SCAN's harmonic modes. HSE06's were 8% too low (0.39 eV for each N; a root mean square), which misses our bar of 0.2 eV, DD-PBE0's 8%, r²SCAN's 6% and HISS's 3%. HSE06's changes between metals were off by 22% of the measured changes, within our bar of 50%. In crystalline ZnO, the (0/−1) level's depth under the conduction edge was compared with a measured optical threshold. HSE06's was 45% too shallow (0.95 eV), which misses our bar of 0.3 eV, r²SCAN's 72%, DD-PBE0's 30% and HISS's 27%, though a threshold can overstate a level's depth. There HSE06 puts most of the neutral form's hole on N, as is observed. The level's change between oxides is unchecked. HSE06's gap of amorphous InGaZnO₄ is 21% under measured ones, and DD-PBE0's and HISS's are 8 to 9% over.", "cell": {"atoms": "Ga60 Zn12 O102", "side_Å": 12.83, "film's_density_g/cm³": 5.2}, "site": "cell 3, site 162 (Ga3), an O that was chosen at random, apart from its cell's others", "that_O_in_the_perfect_film": {"its_metals_(and_how_many_O_each_has)": "Ga at 1.87 Å (5 O), Ga at 1.93 Å (5 O), Ga at 1.95 Å (5 O)", "Bader_charge_e": -1.34, "electron's_potential_energy_over_the_mean_at_O_eV": 0.28, "atoms_within_3.5_Å_of_it_xyz": "O 0.00 0.00 0.00; Ga 1.07 1.16 1.02; Ga -1.49 -0.01 -1.23; Ga -0.47 -1.83 0.51; O 1.02 -2.27 -0.62; O -2.27 -1.28 -0.04; O 1.31 2.31 -0.66; O 1.20 -0.13 2.47; O -2.38 1.49 -0.57; Zn 2.31 -1.05 -1.33; O -0.27 2.41 1.71; Ga -1.97 1.94 1.14; O -0.75 1.33 -2.58; Ga 1.05 1.83 -2.38; O -1.22 -1.93 2.23; O -2.09 0.65 2.47; O -1.73 -0.94 -2.82; O 2.18 0.35 -2.70"}, "cell's_gap_eV": {"r²SCAN": 2.12, "HSE06": 3.35, "DD-PBE0": 4.66, "HISS": 4.3, "HSE06, relaxed": 3.4}, "calculated_static_permittivity_in_the_correction": 11.0, "charges": [{"charge": "+1", "starting_structures": "33", "it_is": "N bonded to an O", "bonds": ["O–N at 1.498 Å"], "its_anions": [{"atom": "O", "its_metals_(and_how_many_O_each_has)": "Zn at 1.93 Å (4 O), Ga at 1.97 Å (4 O)", "Bader_charge_e": -0.9}, {"atom": "N", "its_metals_(and_how_many_O_each_has)": "Ga at 1.91 Å (3 O), Ga at 2.00 Å (4 O), Ga at 2.27 Å (4 O)", "Bader_charge_e": -0.88}], "from_the_chosen_site_Å": 1.46, "film's_change": {"furthest_move": "Ga by 0.63 Å", "move_over_0.5_Å": "1 Ga and 2 O", "bonds_broken": "1 Ga–O", "bonds_made": "1 Zn–O"}, "atoms_within_3.5_Å_xyz": "O 0.43 -0.50 -0.35; N -0.43 0.50 0.35; Ga -1.53 -0.60 1.47; Zn 2.06 0.34 -0.97; Ga -2.06 1.04 -0.68; Ga 0.17 -2.35 -0.97; Ga 0.58 2.18 1.49; O -1.15 -2.40 1.12; O 2.85 0.92 0.73; O 0.55 0.97 2.97; O -3.09 0.10 0.73; O 1.73 1.69 -2.27; O -2.46 0.26 -2.28; O 0.77 -1.91 -2.70; O 0.74 3.34 -0.12; O -1.29 2.46 -2.10", "its_own_atoms'_wavenumbers_cm⁻¹": [842, 618, 547, 520, 335, 157], "formation_energy_eV": {"r²SCAN": 5.89, "HSE06": 6.1, "DD-PBE0": 6.74, "HISS": 6.81, "HSE06, relaxed": 6.12}, "of_which_the_images'_correction_in_r²SCAN_eV": 0.12, "to_add_for_a_free_energy_eV": {"against": "1 bar of N₂ and 0.2 bar of O₂"}}, {"charge": "0", "starting_structures": "8, of which 1 shared their charge with a band, or had no bond to hold it", "its_anions": [{"atom": "N", "its_metals_(and_how_many_O_each_has)": "Ga at 1.92 Å (4 O), Ga at 1.94 Å (4 O), Ga at 1.96 Å (4 O)", "Bader_charge_e": -1.2, "spin": 0.73}], "atoms_with_at_least_0.1_of_the_hole's_spin": [{"atom": "N", "its_metals_(and_how_many_O_each_has)": "Ga at 1.92 Å (4 O), Ga at 1.94 Å (4 O), Ga at 1.96 Å (4 O)", "Bader_charge_e": -1.2, "spin": 0.73, "is_the_defect's_own_atom": true}], "from_the_chosen_site_Å": 0.08, "film's_change": {"furthest_move": "O by 0.12 Å"}, "atoms_within_3.5_Å_xyz": "N 0.00 0.00 0.00; Ga 1.07 1.23 1.02; Ga -0.54 -1.78 0.54; Ga -1.50 0.04 -1.26; O 1.01 -2.18 -0.63; O -2.34 -1.19 -0.03; O 1.18 -0.02 2.53; O 1.30 2.41 -0.70; Zn 2.32 -0.99 -1.35; O -2.35 1.57 -0.59; O -0.28 2.49 1.69; Ga -1.99 2.04 1.13; O -0.76 1.41 -2.63; O -1.32 -1.88 2.27; Ga 1.04 1.92 -2.41; O -2.10 0.74 2.45; O -1.77 -0.86 -2.85; O 3.48 -0.33 0.13", "formation_energy_eV": {"r²SCAN": 4.62, "HSE06": 4.7, "DD-PBE0": 4.72, "HISS": 4.79, "HSE06, relaxed": 4.71}}, {"charge": "−1", "starting_structures": "25", "it_is": "a nitride ion", "its_anions": [{"atom": "N", "its_metals_(and_how_many_O_each_has)": "Ga at 1.88 Å (4 O), Ga at 1.92 Å (4 O), Ga at 1.94 Å (4 O), Zn at 2.11 Å (4 O)", "Bader_charge_e": -1.62}], "from_the_chosen_site_Å": 0.42, "film's_change": {"furthest_move": "O by 0.48 Å"}, "atoms_within_3.5_Å_xyz": "N 0.00 0.00 0.00; Ga 0.72 1.26 1.20; Ga -1.63 0.13 -1.00; Ga -0.63 -1.71 0.68; Zn 1.74 -0.76 -0.93; O 0.99 -2.41 -0.18; O -2.49 -1.15 0.17; O 0.90 2.63 -0.51; O 0.83 0.08 2.80; O -1.07 1.52 -2.44; Ga 0.72 2.03 -2.19; O -2.61 1.61 -0.36; O 1.88 0.56 -2.47; O 3.21 -0.27 0.38; O -0.60 2.55 1.94; O -1.41 -1.88 2.42; O -2.01 -0.77 -2.61; Ga -2.31 2.07 1.36", "its_own_atoms'_wavenumbers_cm⁻¹": [738, 592, 455], "highest_filled_Kohn–Sham_level,_where_it's_over_the_valence_edge_and_lies_at_the_defect,_from_the_conduction_edge_eV": {"r²SCAN": -1.32, "HSE06": -2.38, "DD-PBE0": -3.64, "HISS": -3.23, "HSE06, relaxed": -2.44}, "formation_energy_eV": {"r²SCAN": 3.57, "HSE06": 3.29, "DD-PBE0": 2.81, "HISS": 3.13, "HSE06, relaxed": 3.26}, "of_which_the_images'_correction_in_r²SCAN_eV": 0.13, "to_add_for_a_free_energy_eV": {"against": "1 bar of N₂ and 0.2 bar of O₂", "100 °C": -0.05}}], "between_the_charges'_forms_in_r²SCAN_Å": {"+1 and 0": 1.4, "+1 and −1": 1.1, "0 and −1": 0.4}, "levels_from_the_conduction_edge_eV": {"(+1/−1)": {"r²SCAN": -1.16, "HSE06": -1.4, "DD-PBE0": -1.96, "HISS": -1.84, "HSE06, relaxed": -1.43}, "(+1/0)": {"r²SCAN": -1.26, "HSE06": -1.39, "DD-PBE0": -2.02, "HISS": -2.02, "HSE06, relaxed": -1.41}, "(0/−1)": {"r²SCAN": -1.05, "HSE06": -1.41, "DD-PBE0": -1.91, "HISS": -1.66, "HSE06, relaxed": -1.44}}, "those_levels_over_the_valence_edge_eV": {"(+1/−1)": {"r²SCAN": 0.96, "HSE06": 1.95, "DD-PBE0": 2.69, "HISS": 2.46, "HSE06, relaxed": 1.97}, "(+1/0)": {"r²SCAN": 0.85, "HSE06": 1.95, "DD-PBE0": 2.64, "HISS": 2.28, "HSE06, relaxed": 1.99}, "(0/−1)": {"r²SCAN": 1.06, "HSE06": 1.94, "DD-PBE0": 2.75, "HISS": 2.64, "HSE06, relaxed": 1.96}}, "correlation_energy_U,_the_second_electron's_level_less_the_first's_eV": {"r²SCAN": 0.21, "HSE06": -0.02, "DD-PBE0": 0.11, "HISS": 0.36, "HSE06, relaxed": -0.03}, "stablest_of_these_charges_at_the_conduction_edge,_before_any_hop": {"r²SCAN": "−1", "HSE06": "−1", "DD-PBE0": "−1", "HISS": "−1", "HSE06, relaxed": "−1"}, "those_methods_agree_on_it": true, "formation_energy_of_this_site's_bare_vacancy,_before_any_settling_elsewhere,_by_charge_eV": {"+2": {"r²SCAN": 4.58, "HSE06": 4.92, "DD-PBE0": 6.1, "HISS": 6.0, "HSE06, relaxed": 4.97}, "0": {"r²SCAN": 4.35, "HSE06": 4.14, "DD-PBE0": 4.24, "HISS": 4.53, "HSE06, relaxed": 4.15}}, "energy_of_filling_it_from_½N₂,_with_electrons_at_the_conduction_edge_eV": {"from charge 0 to −1": {"r²SCAN": -0.78, "HSE06": -0.85, "DD-PBE0": -1.43, "HISS": -1.39, "HSE06, relaxed": -0.88}, "from charge +2 to −1": {"r²SCAN": -1.01, "HSE06": -1.63, "DD-PBE0": -3.29, "HISS": -2.87, "HSE06, relaxed": -1.7}}, "note_on_the_runs": "A run of rough relaxations has up to four, with the time of all and the steps of the longest.", "run_times": ["rough r²SCAN relaxations of a search, in our DFT code, 28 runs (174 atoms): 55 to 1,337 s each on 4 vCPUs (AMD EPYC, Intel Xeon).", "relaxations with a learned potential, and not DFT, 2 runs (174 atoms): 4 to 6 s each on one shared H100.", "r²SCAN relaxation and single point, in our DFT code, 4 runs (174 atoms): 196 to 729 s each on 8 vCPUs (AMD EPYC, Intel Xeon).", "single points in HSE06, DD-PBE0, HISS, with the search for lower states, in our DFT code, 4 runs (174 atoms): 42 to 109 s each on one H100.", "HSE06 relaxation and single point, in our DFT code, 4 runs (174 atoms): 23 to 50 s each on one H100.", "r²SCAN force constants by finite differences, in our DFT code, 3 runs (174 atoms): 213 to 556 s each on 8 vCPUs (AMD EPYC, AMD EPYC 9755, Intel Xeon).", "the molecule N₂ in each method, with its modes, in our DFT code (2 atoms): 217 s on 8 vCPUs (AMD EPYC).", "the molecule O₂ in each method, in our DFT code (2 atoms): 44 s on one H200.", "single points in r²SCAN, HSE06, DD-PBE0, HISS, with the search for lower states, in our DFT code (174 atoms): 124 s on one H100.", "single points in HSE06, with the search for lower states, in our DFT code (174 atoms): 39 s on one H100."]}